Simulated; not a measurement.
{"film": "amorphous TeO₂", "guest": "K", "method": "Plane-wave PAW DFT in our DFT code, at Γ, in fixed periodic cells with one added atom of the guest. Many starts were proposed by a learned potential, and r²SCAN found every structure here, with a cutoff of 330 eV, coarse grids and a held total spin. Energies are single points at those structures, with a free spin and the program's search for lower electronic states, in r²SCAN, r²SCAN+rVV10 and PBEsol at 570 eV, and in HSE06 and DD-PBE0 at 510 eV. (The cutoffs are smooth, and the program's warnings quote their upper ends, 10% higher.) Another method may prefer another site, spin or path than r²SCAN's. DD-PBE0 is PBE0 with 1/ε∞ of exact exchange, here 0.22. A full shell with a wide gap was tested for a magnetic state only in r²SCAN. There is no spin–orbit coupling, and no thermal or zero-point term. A cell's highest filled and lowest empty Kohn–Sham levels are given where they lie at the guest, shifted for its images, which can put them outside the gap.", "cells": "The film is modelled by 6 periodic cells, with no surface, which were chosen from 8 for a low energy and a wide gap. First the learned potential PET-MAD-S 1.6 quenched them from the melt at a median rate of about 50 K/ps, with springs to keep hot anions from pairing. r²SCAN, in an earlier build of our DFT code, then aged each by keeping whichever of over 100 local disturbances lowered it, and r²SCAN+rVV10 relaxed it to zero stress. This record uses 2 of them.", "check_against_measurements": "We found no measured energy of solution or charge level to check these against. Ten ions' bonds in silica, two silicate glasses and As₂Se₃ were a mean of 3.7% from those in X-ray absorption, and mostly too long, which missed our mark of 3%. The measured ions have compensating charges nearby, which these lack, and six are in a glass of another composition.", "known_errors": "Cells scatter by a median 0.14 eV, and in 10 trials another seed's first search moved the stablest energy by a mean of 0.15 eV (each about 6% of a typical one), and at worst by 0.65 eV. In cells four times as large, 9 energies at charge +1 moved by a mean of 0.02 eV (about 1%), 16 at +2 by 0.10 eV (2%), and 10 at higher charges by 0.25 eV (5%), and at worst by 0.53 eV. About a tenth of charged sites have a potential that is centred away from the guest, and can be further off. VASP's r²SCAN, at the same structures, differed from 21 energies of solution by a mean of 0.04 eV (1.5%). A search twice as hard found a site over 0.1 eV lower for 16 of 81 charges, and ended that much higher for 3. Real films have rarer and deeper sites, and other defects, than a few small cells do, and their density may differ.", "film_alone": {"atoms_in_a_cell": {"O": 68, "Te": 34}, "density_g_per_cm3": 5.61, "r²SCAN_permittivity_at_Γ_as_a_median_of_three_cells": {"static": 24.56, "optical": 4.49}, "gap_at_Γ_eV": {"r²SCAN": 3.12, "r²SCAN+rVV10": 3.09, "PBEsol": 2.74, "HSE06": 3.91, "DD-PBE0": 4.42}}, "definitions": "An energy of solution is that of moving one atom from its own crystal (bcc K, relaxed in each semilocal method on a dense mesh), or from the vacuum, to the lowest site found in a cell. Any electrons go to or from the middle of that method's gap. A real contact sets another Fermi level, and each eV higher adds the charge × 1 eV, so a negative energy needn't mean that the metal dissolves. A charge is the whole cell's, and needn't be the guest's oxidation state. Its images are corrected by Kumagai and Oba's scheme. Charges from 0 to +1 were tried. A learned potential relaxed over 100 starts in a cell, in its voids and its bonds, and at each charge r²SCAN relaxed the lowest few and some others. The guest replaces no atom, so a slow reaction with the film could end lower. A charge has values only if r²SCAN leaves no loose electron, hole or spin in the film in at least half of the cells, though the film's own bonds may take up or give a pair of electrons. A level under 0 or over the gap lies in a band. Two of the film's atoms count as bonded up to 0.33 Å over their covalent radii's sum, unless both are Si, Ge, B or P and they share two or more N, O or C neighbours. A bond is listed as broken or made only if their distance also changes by over 0.5 Å, and a metal's contacts with metals, Si or Ge aren't listed.", "stablest_charge_at_mid-gap": {"r²SCAN": "+1", "r²SCAN+rVV10": "+1", "PBEsol": "+1", "HSE06": "+1", "DD-PBE0": "+1"}, "its_mean_energy_of_solution_eV": {"from_its_crystal": {"r²SCAN+rVV10": -2.57, "PBEsol": -2.25}, "from_the_free_atom": {"r²SCAN": -3.18, "r²SCAN+rVV10": -3.49, "PBEsol": -3.18, "HSE06": -2.98, "DD-PBE0": -2.96}}, "references'_moments_μB": {"the_free_atom": 1.0}, "methods_agree_on": {"the_sign_from_its_crystal": true, "the_sign_from_the_free_atom": true}, "by_charge": {"+1": {"mean_from_its_crystal_eV": {"r²SCAN+rVV10": -2.57, "PBEsol": -2.25}, "mean_from_the_free_atom_eV": {"r²SCAN": -3.18, "r²SCAN+rVV10": -3.49, "PBEsol": -3.18, "HSE06": -2.98, "DD-PBE0": -2.96}, "r²SCAN_lowest_sites": {"cell 1": {"from_its_crystal_eV": -2.29, "charge_correction_in_that_eV": 0.1, "film's_bonds_changed": {"broken": {"Te–O": 1}}, "neighbours_Å": "O 2.44, O 2.59, O 2.68, O 2.79, O 2.85, O 2.91, O 2.96, Te 3.10, Te 3.49", "guest's_Bader_charge_e": 0.85, "cell's_moment_μB": 0, "atoms_within_3.6_Å_of_the_guest_xyz": "O 1.71 -0.20 1.74; O 1.62 2.00 0.34; O -2.31 -1.10 0.81; O -1.19 0.82 2.38; O -2.16 0.05 -1.86; O 2.36 0.24 -1.68; O 0.34 -2.53 1.50; Te -1.06 -1.42 -2.54; O 0.92 2.34 -2.18; O 2.05 -2.32 -1.26; Te -2.34 2.57 -0.31"}, "cell 2": {"charge_correction_in_that_eV": 0.13, "film's_bonds_changed": "none", "neighbours_Å": "O 2.51, O 2.65, O 2.66, O 2.83, O 3.00, O 3.12, Te 3.41", "guest's_Bader_charge_e": 0.86, "cell's_moment_μB": 0, "atoms_within_3.6_Å_of_the_guest_xyz": "O 0.92 -2.17 0.86; O 2.42 -0.10 1.07; O -0.96 2.39 0.70; O 1.45 -0.95 -2.24; O -2.26 0.40 1.93; O -0.51 0.75 -2.98; Te -3.28 0.33 -0.90; O -1.07 -1.83 2.71; Te -0.49 -1.34 -3.18"}}}}, "charges_with_no_value": {"0": "In r²SCAN much of the spin lies in the film, away from the guest, in most or all of the cells."}, "run_times": ["the guest's starting places, by geometry alone, 2 runs: 9 to 27 s each on 4 vCPUs (Intel Xeon).", "relaxations with a learned potential, and not DFT, 8 runs (103 atoms): 4 to 24 s each on one shared H100.", "relaxations at each charge, in r²SCAN at the searches' cutoff, in our DFT code, 2 runs (103 atoms): 1,150 to 4,640 s each on 8 vCPUs (Intel Xeon).", "single points in r²SCAN, then r²SCAN+rVV10, then PBEsol, with the search for lower states, in our DFT code, 6 runs (102 to 103 atoms): 68 to 485 s each on 8 vCPUs (AMD EPYC, Intel Xeon).", "single points in HSE06, then DD-PBE0, with the search for lower states, in our DFT code, 2 runs (102 atoms): 13 to 18 s each on one H200.", "single points in HSE06, then DD-PBE0, with the search for lower states, in our DFT code, 4 runs (103 atoms): 15 to 38 s each on one H100.", "relaxations of the film with the guest taken out, in r²SCAN at the searches' cutoff, in our DFT code, 2 runs (102 atoms): 216 to 217 s each on 4 vCPUs (AMD EPYC 9755).", "single points in r²SCAN, with the search for lower states, in our DFT code (102 atoms): 50 s on 8 vCPUs (AMD EPYC 9755).", "the free atom in r²SCAN, in our DFT code (1 atoms): 40 s on 8 vCPUs (AMD EPYC).", "the free atom in r²SCAN+rVV10, in our DFT code (1 atoms): 37 s on 8 vCPUs (AMD EPYC).", "the free atom in PBEsol, in our DFT code (1 atoms): 19 s on 8 vCPUs (AMD EPYC).", "the free atom in HSE06, in our DFT code (1 atoms): 25 s on 8 vCPUs (AMD EPYC).", "the free atom in DD-PBE0, in our DFT code (1 atoms): 52 s on 8 vCPUs (AMD EPYC).", "the guest's own crystal, relaxed in r²SCAN, in our DFT code (1 atoms): 12 s on 8 vCPUs (AMD EPYC).", "the guest's own crystal, relaxed in r²SCAN+rVV10, in our DFT code (1 atoms): 15 s on 8 vCPUs (AMD EPYC).", "the guest's own crystal, relaxed in PBEsol, in our DFT code (1 atoms): 11 s on 8 vCPUs (AMD EPYC)."]}